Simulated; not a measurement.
{"property": "hyperfine couplings of a paramagnetic defect, as ESR and ENDOR would see them", "host": "monoclinic HfO₂", "formula": "HfO2", "defect": "C on a site of O next to Y on a site of Hf", "symbol": "C_O–Y_Hf", "charge": 0, "spin_S": "1/2", "lies_on": "site 2 of O's 2 kinds (3 Hf at a mean 2.08 Å in the crystal)", "method": "Every coupling is calculated by DFT, and not measured, in the plane-wave PAW program VASP 6.6.1 (a patched build), with the tensors as in Szász, Hornos, Marsman and Gali (Phys. Rev. B 88, 075202). Each is under its method's name: the screened hybrid HSE06; DD-PBE0, an unscreened hybrid with a share of 1/ε∞ = 0.22 of exact exchange (with ε∞ from r²SCAN in our DFT code); the meta-GGA r²SCAN; or the GGA PBEsol. With less exact exchange a trapped carrier tends to spread further. The cell has 144 sites, on r²SCAN's lattice from our DFT code, with the Γ point alone, a cutoff of 400 eV and the PAW files C, Hf_sv, O and Y_sv. The starting structure and the spin came from an earlier search over sites, shapes and spins, in r²SCAN and HSE06 in our DFT code. HSE06 relaxed it at that spin, aiming at forces under 0.05 eV/Å. Each method was then made self-consistent at that one structure and spin, from HSE06's orbitals. The contact term includes VASP's perturbative term for the core's polarisation at C and O, which VASP finds with a GGA's potential in every method. It leaves out the frozen core's polarisation at Hf and Y. No quadrupole coupling is given for Hf, as the field gradient there depends too much on the PAW file or on spin–orbit coupling. The calculation is scalar-relativistic, with no spin–orbit coupling, and so has no g shift and no orbital term. It has no vibrations either. Nuclear spins, moments and abundances are from EasySpin's table, after Stone (IAEA INDC(NDS)-0658 and 0650).", "lab_check": "For nuclei other than transition-metal guests' own, the method passed its check against 73 measured couplings of 45 centres: HSE06's median error in a coupling's size was 7%, with 65 within 30%. DD-PBE0's was 7%, r²SCAN's 10% and PBEsol's 19%. HSE06's median error in 16 measured quadrupole couplings' sizes was 8%, and 58 of 71 centres had the point group of their source's model. Signs weren't checked, and many of the measured values were read from abstracts or from others' tables. Another 8 measured centres have no finished calculation.", "known_error": "In tests in HSE06 on a few centres, the largest coupling of the atom with the most spin changed by up to 7% in a cell twice as large (5 centres, in SiC, AlN, Si₃N₄ and HfO₂), by up to 3% with a higher cutoff and finer grids (9 centres), and by under 1% when relaxed further (10). In the first two of those tests, weaker couplings changed by up to 11% and 6%. All of those were at the Γ point. For five more centres in smaller cells of InGaZnO₄, In₂O₃ and ZnO, three of them at a mean-value point, the higher cutoff and finer grids changed none by over 4%. In narrower gaps the spin reaches further, and the errors are larger: for Se⁺ in Si, in PBEsol, 512 sites on a mesh changed the nearest Si's coupling by about 20%, and a weaker one by over a factor of two. Each PAW file was tested on a few small radicals or free ions, against all-electron X2C in PySCF in the same functional, with the coupling's operator by our own code. Each isotope below has VASP's error in a for the worst test with s-like spin, and for the worst with pure p or d spin, whose a comes from polarisation alone, where there was such a test. Those errors are percentages of the all-electron HSE06 value, and a positive one lies on the side away from zero. With p or d spin, much of r²SCAN's and PBEsol's difference from HSE06 in a is this error in the core's treatment, so b and the atoms' spins compare the functionals more fairly. The field gradients weren't tested in that way. Quadrupole couplings of B, Zn, Ga, Ge and In may be somewhat off. Searching 61 defects again, with three times the random moves, found a lower state at 7 of their 183 stable charges (4%).", "definitions": "Couplings are for H = S·A·I, with the state's whole spin S, and include the sign of the isotope's magnetic moment. The isotropic part a is the contact term. The axial part b is half of the dipolar principal value of largest size, so an axial tensor has a + 2b along its axis and a − b across it. At g = 2, 28.0 MHz splits a line by 1 mT. Vzz is the electric field gradient's principal value of largest size, and η is |Vxx − Vyy|/|Vzz|. In the methods other than HSE06, b and Vzz are from the principal values whose axes lie nearest to HSE06's. An atom's spin is the net spin, in electrons, of all the space that is nearer to it than to any other atom, so a vacancy's is shared among its neighbours. The parts by angular momentum are those within its PAW sphere, which misses much of a diffuse orbital and can take in some of a neighbour's. Places are in Å from the defect's middle. They and the axes are in the Cartesian frame of the primitive cell below. A small v is a vacancy.", "structure_in_HSE06": {"in_words": "One C lies 0.78 Å from a 3-fold site of O, with 1 O at 1.47 Å, 2 Hf at 2.14 to 2.23 Å and 1 Y at 2.83 Å. One Y lies on a 7-fold site of Hf, with 6 O at 2.16 to 2.35 Å and 1 C at 2.83 Å. Those two atoms are 2.83 Å apart.", "atoms_as_element_x_y_z_spin": ["C 0.37 -0.34 1.32 0.72", "Y -0.37 0.34 -1.32 0.00", "O 0.20 -0.84 2.69 0.07", "Hf -0.98 -2.00 1.21 0.03", "O 1.49 1.38 -0.95 0.00", "O 0.83 -1.31 -2.04 0.01", "O -1.06 1.83 -2.82 0.00", "Hf 2.23 0.80 0.90 0.01", "O -2.00 -0.91 -0.32 0.01", "O -1.51 1.92 -0.11 0.01", "O -1.53 -0.79 -3.03 0.00", "O 2.87 -0.74 2.24 0.01", "O 0.87 -2.99 1.55 0.03", "O 0.99 2.34 1.53 0.03", "O -2.37 -0.77 2.31 0.01"]}, "spin_on_all_atoms_by_element": {"HSE06": {"C": 0.72, "Hf": 0.07, "O": 0.21, "Y": 0.0}, "DD-PBE0": {"C": 0.72, "Hf": 0.07, "O": 0.21, "Y": 0.0}, "r²SCAN": {"C": 0.72, "Hf": 0.07, "O": 0.22, "Y": 0.0}, "PBEsol": {"C": 0.66, "Hf": 0.09, "O": 0.24, "Y": 0.0}}, "isotopes": {"¹³C": {"I": "1/2", "γ/2π_MHz/T": 10.708, "natural_abundance_percent": 1.07, "tests_on_radicals": {"with s-like spin": {"all_electron_a_in_HSE06_MHz": 288, "VASP's_error_percent": {"HSE06": 1, "r²SCAN": 9, "PBEsol": 5}}, "with pure p spin": {"all_electron_a_in_HSE06_MHz": 83.2, "VASP's_error_percent": {"HSE06": 5, "r²SCAN": 40, "PBEsol": 19}}, "VASP's_error_in_b_in_HSE06_percent": 3}}, "⁸⁹Y": {"I": "1/2", "γ/2π_MHz/T": -2.095, "natural_abundance_percent": 100.0, "tests_on_radicals": {"with pure d spin": "none", "with s-like spin": {"all_electron_a_in_HSE06_MHz": -782, "VASP's_error_percent": {"HSE06": 3, "r²SCAN": 4, "PBEsol": 3}}, "VASP's_error_in_b_in_HSE06_percent": 8}}, "¹⁷O": {"I": "5/2", "γ/2π_MHz/T": -5.774, "Q_barn": -0.0256, "natural_abundance_percent": 0.038, "tests_on_radicals": {"with s-like spin": {"all_electron_a_in_HSE06_MHz": -275, "VASP's_error_percent": {"HSE06": 3, "r²SCAN": 15, "PBEsol": 6}}, "with pure p spin": {"all_electron_a_in_HSE06_MHz": -58.8, "VASP's_error_percent": {"HSE06": 5, "r²SCAN": 69, "PBEsol": 19}}, "VASP's_error_in_b_in_HSE06_percent": 2}}, "¹⁷⁷Hf": {"I": "7/2", "γ/2π_MHz/T": 1.728, "Q_barn": 3.37, "natural_abundance_percent": 18.6, "tests_on_radicals": {"with pure d spin": "none", "with s-like spin": {"all_electron_a_in_HSE06_MHz": 511, "VASP's_error_percent": {"HSE06": 10, "r²SCAN": 10, "PBEsol": 12}}, "VASP's_error_in_b_in_HSE06_percent": -7}}}, "about_the_shells": "No symmetry was imposed on the runs. The approximate point group has those of the crystal's operations that keep the nearby atoms within 0.07 Å (0.2 Å in a flexible network, if its bonds match), and the main spins and their couplings within 15%, in HSE06 or on a mesh if one was run. Spins and tensors are averaged over it, since the supercell and its k-point often have less symmetry than the defect. Where they split like nuclei by more than that, the group found is too low. A shell is the nuclei of one element that lie about as far from the defect's middle and whose principal values match within about 5% of the largest, by symmetry or by chance. Its values are their mean, and its place, neighbours and axis are those of one of them. Only the defect's own atoms, those with the most spin and the most strongly coupled are given, and none that lies nearly as close to the defect's image in the next cell. The values are for one frozen structure, whose spin can be gathered on fewer atoms than ESR finds. A real centre that hops or tunnels between like distortions shows their average, and one on another of the host's sites may differ.", "approximate_point_group": "C1", "shells": [{"nucleus": "¹³C", "count": 1, "role": "the defect's own and the one with the most spin in HSE06", "place_Å": "0.37 -0.34 1.32", "neighbours": "1 O at 1.47 Å, 2 Hf at 2.14 to 2.23 Å and 1 Y at 2.83 Å", "spin_on_each_atom": {"HSE06": 0.723, "DD-PBE0": 0.718, "r²SCAN": 0.717, "PBEsol": 0.66}, "spin_in_its_sphere_in_HSE06": {"s": 0.023, "p": 0.348}, "isotropic_a_MHz": {"HSE06": 78.8, "DD-PBE0": 76.9, "r²SCAN": 149, "PBEsol": 59.5}, "core's_part_of_a_in_HSE06_MHz": -73.3, "axial_b_MHz": {"HSE06": 64.7, "DD-PBE0": 64.4, "r²SCAN": 66.6, "PBEsol": 58.5}, "principal_values_in_HSE06_MHz": [208, 17.2, 11.1], "axis_of_b_in_HSE06": "-0.62 0.77 0.16"}, {"nucleus": "⁸⁹Y", "count": 1, "role": "the defect's own", "place_Å": "-0.37 0.34 -1.32", "from_the_nearest_atom_with_the_most_spin_Å": 2.83, "neighbours": "6 O at 2.16 to 2.35 Å and 1 C at 2.83 Å", "spin_on_each_atom": {"HSE06": 0.002, "DD-PBE0": 0.002, "r²SCAN": 0.001, "PBEsol": 0.004}, "spin_in_its_sphere_in_HSE06": {"p": -0.001, "d": 0.001, "f": 0.001}, "isotropic_a_MHz": {"HSE06": 1.96, "DD-PBE0": 1.92, "r²SCAN": 2.94, "PBEsol": 1.44}, "axial_b_MHz": {"HSE06": -0.2, "DD-PBE0": -0.2, "r²SCAN": -0.27, "PBEsol": -0.2}, "principal_values_in_HSE06_MHz": [2.35, 1.96, 1.55]}, {"nucleus": "¹⁷O", "count": 1, "place_Å": "0.20 -0.84 2.69", "from_the_nearest_atom_with_the_most_spin_Å": 1.47, "neighbours": "1 C at 1.47 Å and 3 Hf at 2.22 Å", "spin_on_each_atom": {"HSE06": 0.067, "DD-PBE0": 0.067, "r²SCAN": 0.069, "PBEsol": 0.072}, "spin_in_its_sphere_in_HSE06": {"s": 0.001, "p": 0.04}, "isotropic_a_MHz": {"HSE06": -9.29, "DD-PBE0": -8.88, "r²SCAN": -20.2, "PBEsol": -4.38}, "core's_part_of_a_in_HSE06_MHz": 7.71, "axial_b_MHz": {"HSE06": -11.1, "DD-PBE0": -11.2, "r²SCAN": -10.5, "PBEsol": -11.5}, "principal_values_in_HSE06_MHz": [-31.5, 2.74, 0.9], "axis_of_b_in_HSE06": "-0.58 0.80 0.15", "quadrupole_coupling_eQVzz/h_MHz": {"HSE06": -7.43, "DD-PBE0": -7.42, "r²SCAN": -7.5, "PBEsol": -6.99}, "η_in_HSE06": 0.4}, {"nucleus": "¹⁷⁷Hf", "count": 1, "place_Å": "1.73 -2.30 3.37", "from_the_nearest_atom_with_the_most_spin_Å": 3.15, "neighbours": "7 O at 2.04 to 2.24 Å", "spin_on_each_atom": {"HSE06": 0.009, "DD-PBE0": 0.01, "r²SCAN": 0.011, "PBEsol": 0.012}, "spin_in_its_sphere_in_HSE06": {"s": 0.001, "p": 0.001, "d": 0.008}, "isotropic_a_MHz": {"HSE06": 23.8, "DD-PBE0": 24.2, "r²SCAN": 24.3, "PBEsol": 27.1}, "axial_b_MHz": {"HSE06": 1.65, "DD-PBE0": 1.68, "r²SCAN": 1.56, "PBEsol": 1.93}, "principal_values_in_HSE06_MHz": [27.1, 22.4, 21.9], "axis_of_b_in_HSE06": "-0.67 0.71 -0.24"}, {"nucleus": "¹⁷⁷Hf", "count": 1, "place_Å": "2.23 0.80 0.90", "from_the_nearest_atom_with_the_most_spin_Å": 2.23, "neighbours": "6 O at 2.07 to 2.27 Å and 1 C at 2.23 Å", "spin_on_each_atom": {"HSE06": 0.012, "DD-PBE0": 0.013, "r²SCAN": 0.01, "PBEsol": 0.019}, "spin_in_its_sphere_in_HSE06": {"d": 0.007}, "isotropic_a_MHz": {"HSE06": -20.8, "DD-PBE0": -20.4, "r²SCAN": -26.4, "PBEsol": -16.3}, "axial_b_MHz": {"HSE06": 1.12, "DD-PBE0": 1.14, "r²SCAN": 1.01, "PBEsol": 1.19}, "principal_values_in_HSE06_MHz": [-22.6, -21.4, -18.6], "axis_of_b_in_HSE06": "0.14 0.91 0.39"}, {"nucleus": "¹⁷O", "count": 1, "place_Å": "0.99 2.34 1.53", "from_the_nearest_atom_with_the_most_spin_Å": 2.76, "neighbours": "3 Hf at 2.06 to 2.09 Å", "spin_on_each_atom": {"HSE06": 0.029, "DD-PBE0": 0.03, "r²SCAN": 0.031, "PBEsol": 0.034}, "spin_in_its_sphere_in_HSE06": {"s": 0.002, "p": 0.021}, "isotropic_a_MHz": {"HSE06": -12.9, "DD-PBE0": -12.7, "r²SCAN": -14.4, "PBEsol": -11.1}, "core's_part_of_a_in_HSE06_MHz": 3.51, "axial_b_MHz": {"HSE06": -4.55, "DD-PBE0": -4.6, "r²SCAN": -4.89, "PBEsol": -5.05}, "principal_values_in_HSE06_MHz": [-22.0, -8.41, -8.33], "axis_of_b_in_HSE06": "0.48 0.88 -0.05", "quadrupole_coupling_eQVzz/h_MHz": {"HSE06": -0.95, "DD-PBE0": -0.92, "r²SCAN": -0.79, "PBEsol": -0.71}, "η_in_HSE06": 0.77}, {"nucleus": "¹⁷O", "count": 1, "place_Å": "0.87 -2.99 1.55", "from_the_nearest_atom_with_the_most_spin_Å": 2.71, "neighbours": "3 Hf at 2.04 to 2.13 Å", "spin_on_each_atom": {"HSE06": 0.033, "DD-PBE0": 0.033, "r²SCAN": 0.034, "PBEsol": 0.038}, "spin_in_its_sphere_in_HSE06": {"s": 0.001, "p": 0.02}, "isotropic_a_MHz": {"HSE06": -9.46, "DD-PBE0": -9.29, "r²SCAN": -11.8, "PBEsol": -7.57}, "core's_part_of_a_in_HSE06_MHz": 3.29, "axial_b_MHz": {"HSE06": -4.3, "DD-PBE0": -4.33, "r²SCAN": -4.63, "PBEsol": -4.66}, "principal_values_in_HSE06_MHz": [-18.1, -5.33, -5.0], "axis_of_b_in_HSE06": "0.30 0.82 -0.48", "quadrupole_coupling_eQVzz/h_MHz": {"HSE06": -0.78, "DD-PBE0": -0.75, "r²SCAN": -0.61, "PBEsol": -0.56}, "η_in_HSE06": 0.96}, {"nucleus": "¹⁷⁷Hf", "count": 1, "place_Å": "-1.26 0.36 3.86", "from_the_nearest_atom_with_the_most_spin_Å": 3.09, "neighbours": "7 O at 2.05 to 2.22 Å", "spin_on_each_atom": {"HSE06": 0.007, "DD-PBE0": 0.007, "r²SCAN": 0.007, "PBEsol": 0.009}, "spin_in_its_sphere_in_HSE06": {"d": 0.005}, "isotropic_a_MHz": {"HSE06": 12.1, "DD-PBE0": 12.4, "r²SCAN": 12.2, "PBEsol": 15.4}, "axial_b_MHz": {"HSE06": 0.83, "DD-PBE0": 0.84, "r²SCAN": 0.8, "PBEsol": 0.96}, "principal_values_in_HSE06_MHz": [13.7, 11.4, 11.1], "axis_of_b_in_HSE06": "-0.38 0.90 0.20"}], "agreement_between_methods": {"about": "Each is against HSE06. The overlap is 1 − Σ|s − s′|/Σ(|s| + |s′|) over all atoms, and is 1 where their spins are the same. The counts and the mean are over the shells above that have a principal value of 5 MHz or more in HSE06, and the mean is of the changes' sizes, in the principal value whose axis lies nearest to that of HSE06's largest. DD-PBE0 has nearly HSE06's share of exact exchange in this host, so their agreement is little test.", "DD-PBE0": {"overlap_of_the_atoms'_spins": 1.0, "shells_with_the_same_sign_of_a": "7 of 7", "same_strongest_shell": true, "mean_change_in_the_largest_principal_value_percent": 1}, "r²SCAN": {"overlap_of_the_atoms'_spins": 0.99, "shells_with_the_same_sign_of_a": "7 of 7", "same_strongest_shell": true, "mean_change_in_the_largest_principal_value_percent": 17}, "PBEsol": {"overlap_of_the_atoms'_spins": 0.94, "shells_with_the_same_sign_of_a": "7 of 7", "same_strongest_shell": true, "mean_change_in_the_largest_principal_value_percent": 14}}, "host_crystal": {"space_group": "P2_1/c", "primitive_cell_Å": ["5.1136 0.0000 -0.0068", "0.0000 5.1816 0.0000", "-0.8647 0.0000 5.2237"], "supercell_matrix": [[-1, 2, -1], [1, 2, 1], [2, -1, -1]], "nearest_image_Å": 12.4}, "run_times": ["a rough start in PBEsol or PBEsol+U, an HSE06 relaxation, and the couplings in HSE06 and then in the three other methods, in VASP (144 atoms): 5,859 s on 16 vCPUs (Intel Xeon)."]}